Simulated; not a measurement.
{"formula": "NiRh3B2", "space_group": "Ibam", "property": "relaxed structure and formation energy", "method": {"name": "r²SCAN", "program": "dft", "known_error": "On magnetic metals in our tests, it missed measured formation enthalpies by 0.08 eV per atom and volumes by 2% on average. Its competing phases and elements may have used any of our builds. Put on one zero, their energies agreed within 0.13 meV per atom in nine of ten, but about one magnetic run in fifty ended in another state."}, "notes": ["A learned potential took the relaxation's first steps, and DFT finished it. No distortion of lower symmetry was looked for, except any that an order of spins or orbitals brings, so the crystal may be unstable against one.", "The hull is built from a list of measured and predicted phases of these elements, in the same method. Most of those were relaxed by a learned potential and then loosely by DFT, which in a few left the potential's cell as it was.", "In our tests the cohesive energies of 22 transition metals missed by 0.4 eV per atom on average, and a compound carries its elements' errors in proportion.", "The states at the Fermi level are averaged over about 0.1 eV.", "A label such as Rh1 counts that element's sites, in the structure's order.", "The formation energy is relative to ferromagnetic fcc Ni, fcc Rh and α-rhombohedral B."], "caution": "Some of these results are doubtful; see the notes after them.", "structure": {"cell": {"a": 5.092, "b": 9.903, "c": 5.383}, "sites": [["Ni", "4c", 0, 0, 0], ["Rh", "4b", 0.5, 0, 0.25], ["Rh", "8g", 0, 0.2233, 0.25], ["B", "8j", 0.1981, 0.3593, 0]], "relaxed_in": "r²SCAN", "before_relaxation": {"source": "a calculated one from the Alexandria database", "space_group": "Ibam", "cell": {"a": 5.12, "b": 9.981, "c": 5.453}, "sites": [["Ni", "4c", 0, 0, 0], ["Rh", "4b", 0.5, 0, 0.25], ["Rh", "8g", 0, 0.2234, 0.25], ["B", "8j", 0.1981, 0.3587, 0]]}}, "values": {"formation_energy_eV_per_atom": -0.281, "energy_above_hull_meV_per_atom": 35, "cohesive_energy_eV_per_atom": 5.84, "band_gap_eV": 0.0, "states_at_fermi_level_per_eV_per_atom": 0.58, "unenhanced_sommerfeld_coefficient_mJ_per_K2_per_mol_of_atoms": 1.36, "density_g_per_cm3": 9.52, "volume_Å3_per_atom": 11.31, "magnetic_order": "antiferromagnetic", "kind_of_order_is_decided_in_this_method": false, "net_moment_μB_per_formula_unit": 0.0, "dimensions_of_bonding": 3, "is_polar": false, "nearest_neighbours_Å": {"Ni–B": 2.07, "Rh–B": 2.15}, "neighbours": {"Ni": "2 B at 2.07 Å (180° apart), 8 Rh (4 at 2.59 and 4 at 2.88 Å) and 2 Ni at 2.69 Å", "Rh1": "4 B at 2.18 Å, 4 Rh (2 at 2.69 and 2 at 2.74 Å) and 4 Ni at 2.88 Å [RhB₄ tetrahedron, angles 101 to 125°]", "Rh2": "4 B (2 at 2.15 and 2 at 2.20 Å), 2 Ni at 2.59 Å and 5 Rh (2 at 2.60, 2 at 2.69 and 1 at 2.74 Å)", "B": "1 Ni at 2.07 Å and 6 Rh (2 at 2.15, 2 at 2.18 and 2 at 2.20 Å)"}, "lowest_mixture_of_other_formulas": [{"formula": "Rh2B", "space_group": "P2_1/m", "share_of_atoms": 0.5, "formation_energy_eV_per_atom": -0.316, "structure_is_from": "our own calculations"}, {"formula": "Rh3B2", "space_group": "P6_3/mmc", "share_of_atoms": 0.278, "formation_energy_eV_per_atom": -0.376, "structure_is_from": "our own calculations"}, {"formula": "Ni3B", "space_group": "Pnma", "share_of_atoms": 0.222, "formation_energy_eV_per_atom": -0.241, "structure_is_from": "the Materials Project"}], "energy_above_that_mixture_meV_per_atom": 35}, "notes_on_the_results": {"notes": ["Another structure of this formula, one from Alexandria in space group C2/m, lies 21 meV per atom below the crystal. That structure has a formation energy of −0.303 eV per atom and 11.3 Å³ per atom, and is listed with 12 atoms in its primitive cell. On its own mesh of k-points, that structure's gap is zero in r²SCAN.", "The magnetic order is undecided, since the lowest states are too close to rank with confidence. DFT often gives a metal weak moments that the real one lacks, so this one's may not be real."]}, "run_times": {"relaxation_and_ground_state": ["The learned potential PET-OMat, first guess at the structure, which DFT may not use (12 atoms): 8 s on 4 vCPUs (Intel Xeon).", "r²SCAN single point, 4 runs (12 atoms): from 12 s (245 k-points, light settings) to 37 s (256 k-points, spin-polarised, light settings) on 4 vCPUs, summing to 93 s.", "r²SCAN single point, 8 runs (spin-polarised): from 9 s (12 atoms, 245 k-points, light settings) to 90 s (24 atoms, 500 k-points) on 16 vCPUs, summing to 4.2 min.", "r²SCAN relaxation, 2 runs (spin-polarised, 4 steps): 13 s (12 atoms, 300 k-points) and 2.0 min (24 atoms, 500 k-points) on 16 vCPUs (AMD EPYC).", "r²SCAN single point, 4 runs (24 atoms, 128 k-points, spin-polarised, light settings): 35 s to 3.7 min each on 16 vCPUs (AMD EPYC), summing to 8.2 min.", "r²SCAN single point with band energies (24 atoms, 500 k-points, bands at 222 k-points, spin-polarised): 1.9 min on 16 vCPUs (AMD EPYC).", "Together these used 4.5 vCPU-hours."]}}